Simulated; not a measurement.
{"what": "Modifying a surface, as before an etch: added Cl, on bare Mo(110)", "coverage": "1 Cl atom in the cell, which is 1.2 per nm², or 1/12 for each (1×1) cell of the unreconstructed face", "series": "The coverage changes, through 1, 3, 4, 6, 9 and 12 in the cell.", "method": "Plane-wave PAW DFT in our DFT code, with a smooth cutoff centred on 570 eV, a shifted 4×4 mesh, a dipole correction, and Gaussian smearing of 0.2 eV, extrapolated to zero. Slabs and gases were relaxed in r²SCAN+rVV10. RPBE and rev-vdW-DF2 are single points on the r²SCAN+rVV10 structures and lattice, and of those only rev-vdW-DF2 has dispersion. The cell keeps the untreated lattice, so a modified layer can be strained. Energies have no zero-point, thermal or spin–orbit terms, and none is a barrier. Each slab's energy had a search for lower electronic states, spin-polarised ones included. Each gas is the lowest of a few shapes, in each functional's own lowest spin, which needn't be the measured ground state.", "starting_surface": "Mo₆₀, over 83.9 Å². The slab was cut from the bulk crystal, with 5 atomic layers. The lowest 2 are held at the bulk's places.", "search": "Basin hopping with short anneals, on the learned potentials PET-MAD-XS and PET-MAD-S (1.6), which have no spin, tried 6,146 structures, with the added atoms on the surface, in its bonds and beneath it. The lowest structures with other added elements were also tried here, first on a learned potential. The surface's own atoms could move, but none was added or lost. A structure didn't count if a molecule had come off, if two like added atoms had bonded, if one lay among the held atoms, or if it stood over 6 Å above the starting top. DFT calculated 1 of them and relaxed 1, with PET-MAD-S choosing the optimiser's steps. DFT ranked them without spin, apart from the few that had a search for lower states. The lowest in this cell needn't be the real surface's form, nor one that it can reach.", "known_errors": "This kind's check against measurements passed for structures, and missed for energies and levels. In r²SCAN+rVV10, 25 bond lengths of adatoms on metals, Si and Ge were off by a mean 1.3% (0.03 Å), and the commonest site was right in all 30 layers, though for I on Ni(100) the lowest structure was a rebuilt one, and not the measured overlayer. It overbound H, O, Cl and I on metals by a mean 12% of the bond to the free atom (0.41 eV in 14 cases, against a mark of 8%), and by 28% in the four with a halogen. On those 14, rev-vdW-DF2 erred by 12% and RPBE by 5%. They take the lowest calculated coverage, which can be below the measured one. In r²SCAN+rVV10, eight changes of a work function, ionisation energy or electron affinity were off by a mean 38% (0.51 eV, against a mark of 25%), and 11 of 12 measured signs were right. The largest error was 87% (2.6 eV), for O on diamond, where the search found a rebuilt layer that the real surface needn't have. Against nine measured enthalpies of reactions among main-group gases, the bare electronic energies were off by a mean 2% (0.16 eV) in r²SCAN+rVV10, 8% in RPBE, 5% in rev-vdW-DF2 and 2% in HSE06. Against four of tungsten's fluorides, which also lack spin–orbit coupling, r²SCAN+rVV10 overbound by a mean 7% (0.9 eV). Removal energies haven't been checked against measurements, and aren't etch rates. They can jump by several eV between coverages, with how well the hole heals. Of about 1,600 whose remaining atoms another calculation also reached, a fifth were over 10% lower with the rest in its lowest known form. RPBE's removal energies can be far below the others'. In one test each on Si, TiN and HfO₂, relaxing the slabs in RPBE at its own volume raised them by 1, 5 and 19% (up to 0.65 eV), which closed under a fifth of that difference. A second search, twice as hard and from another seed, ended over 0.05 eV a cell above or below the first in 3 of 78 plain overlayers, and in 33 of 76 rebuilt layers. Those 33 differed by a median 3% of the mean reaction energy (0.04 eV), and four by over 10%. On the same structures and one k-point, VASP differed from our DFT code by a mean 0.7% in both 173 reaction energies (0.01 eV) and 100 removal energies (0.03 eV). We relaxed two coverages of F on this face again in r²SCAN+rVV10, on a slab with two more free layers. That moved their mean energies from F₂ by under 1%, and their changes of the work function by at most 0.07 eV (3%).", "lowest_structure_in_r²SCAN+rVV10": "The added atoms lie on the surface, and break none of its back bonds.", "reaction_energies_eV (negative is downhill)": [{"reaction": "1/2 Cl₂(g) → Cl(surface)", "mean_from_the_starting_surface": {"r²SCAN+rVV10": -3.27, "RPBE": -2.54, "rev-vdW-DF2": -3.01}, "methods_on_its_sign": "they agree"}, {"reaction": "Cl(g) → Cl(surface)", "mean_from_the_starting_surface": {"r²SCAN+rVV10": -4.58, "RPBE": -3.84, "rev-vdW-DF2": -4.43}, "methods_on_its_sign": "they agree"}, {"reaction": "HCl(g) → Cl(surface) + 1/2 H₂(g)", "mean_from_the_starting_surface": {"r²SCAN+rVV10": -2.31, "RPBE": -1.64, "rev-vdW-DF2": -2.15}, "methods_on_its_sign": "they agree"}], "taking_off_an_atom": {"about": "The energy to take one atom of the surface into the gas, alone or with ligands from within 5 Å. PET-MAD-S ranked up to 12 unlike atoms that have enough within that reach, mostly with only their own and the nearest others, and DFT relaxed what the easiest of those left behind. That had no further search, so each value is an upper bound on its reaction's energy in this cell. A lone atom was taken from a modified site. Bonds and moves are net changes, since a like atom can drop into the hole. Only these products were tried.", "from_this_surface": [{"leaves_as": "Mo(g)", "its_unpaired_electrons_in_r²SCAN+rVV10": 6, "energy_eV": {"r²SCAN+rVV10": 7.25, "RPBE": 6.74, "rev-vdW-DF2": 7.94}, "methods_on_the_sign": "they agree", "bonds_cut": {"Mo–Mo": 6, "Mo–Cl": 1}, "net_bonds_gained_by_the_rest": {"Mo–Cl": 1}, "atoms_tried": 2, "largest_move_of_the_rest_Å": 0.87}], "from_the_starting_surface": [{"leaves_as": "Mo(g)", "its_unpaired_electrons_in_r²SCAN+rVV10": 6, "energy_eV": {"r²SCAN+rVV10": 7.62, "RPBE": 7.07, "rev-vdW-DF2": 8.24}, "methods_on_the_sign": "they agree", "bonds_cut": {"Mo–Mo": 6}, "atoms_tried": 1, "largest_move_of_the_rest_Å": 0.08}]}, "the_modified_layer": {"about": "All in r²SCAN+rVV10, as means over each group. For the surface's own atoms, two numbers are the values before and after the modification. Bonds are judged by distance. A back bond joins two of the starting surface's atoms, other than H and terminal groups, and counts as broken once it's 25% longer or another atom has gone into it. ICOHP (more negative for a stronger covalent bond, and not a bond energy) and the bond order ICOBI come from our DFT code's own, still provisional projection, and compare only between bonds of the same elements. Bader's charges are left out where their basins are in doubt. Löwdin's depend on the projection, and show only trends.", "added_atoms": [{"atoms": "1 Cl, bonded to 3 Mo", "height_over_those_Å": 1.91, "Bader_charge_e": -0.65, "Löwdin_charge_e": -0.23, "Cl–Mo": {"length_Å": 2.55, "range_Å": [2.49, 2.58], "ICOHP_eV": -2.06, "ICOBI": 0.3}}], "lowest_and_highest_added_atom_over_the_starting_top_Å": [1.95, 1.95], "mean_distance_to_the_nearest_like_added_atom_Å": {"Cl": 8.89}, "the_surface's_atoms": [{"atoms": "3 Mo, bonded to 1 Cl of the added atoms", "rise_Å": 0.04, "Bader_charge_e": [-0.07, 0.12], "change_of_Löwdin_charge_e": 0.07, "back_bonds_an_atom": {"before": 6.0, "kept": 6.0}, "kept_back_bonds": {"to": "Mo", "length_Å": [2.695, 2.721], "ICOHP_eV": [-2.27, -2.12], "ICOBI": [0.627, 0.579]}}], "broken_back_bonds_in_the_cell": 0}, "levels_eV": {"work_function_before_and_after": {"r²SCAN+rVV10": [4.66, 4.6], "RPBE": [4.38, 4.35], "rev-vdW-DF2": [4.78, 4.73]}, "its_change": {"r²SCAN+rVV10": -0.06, "RPBE": -0.03, "rev-vdW-DF2": -0.05}}, "other_structures": {"others_that_r²SCAN+rVV10_relaxed_to_within_0.01_to_0.2_eV_a_cell": 0}, "structure": {"about": "Relaxed in r²SCAN+rVV10, in Cartesian Å, and without its 36 deepest atoms.", "cell": [[10.428, 0.0, 0.0], [-3.792, 8.044, 0.0], [0.0, 0.0, 28.0]], "added": ["Cl 5.40 3.31 12.76"], "others": ["Mo 4.71 4.76 10.85", "Mo 7.12 3.31 10.84", "Mo 4.29 1.98 10.84", "Mo 5.22 7.37 10.81", "Mo 2.37 6.02 10.81", "Mo 9.46 2.02 10.81", "Mo 0.00 7.39 10.81", "Mo 6.67 0.60 10.80", "Mo 1.43 0.68 10.79", "Mo -0.49 4.69 10.79", "Mo 1.89 3.35 10.79", "Mo -2.84 6.04 10.79", "Mo 6.17 5.35 8.70", "Mo 3.32 4.01 8.70", "Mo 5.69 2.68 8.70", "Mo 8.06 1.35 8.69", "Mo 5.21 0.00 8.69", "Mo -1.42 6.70 8.68", "Mo 0.48 2.68 8.68", "Mo 10.42 0.00 8.68", "Mo 0.95 5.37 8.67", "Mo 3.79 6.70 8.67", "Mo 2.83 1.32 8.67", "Mo -1.88 4.02 8.67"]}, "run_times": ["r²SCAN+rVV10 relaxation of the starting surface in our DFT code, with other functionals' single points (60 atoms): 2,404 s on 16 vCPUs (AMD EPYC).", "r²SCAN+rVV10 relaxations of a gas in our DFT code, with other functionals' single points, 5 runs (1 to 2 atoms): 29 to 924 s each on 8 vCPUs (AMD EPYC).", "relaxations with the treatment undone, on the learned potential PET-MAD-S (1.6): 31 s on 32 vCPUs (AMD EPYC 9755).", "r²SCAN+rVV10 relaxations of the surfaces that products leave behind, in our DFT code, with other functionals' single points, 2 runs (59 to 60 atoms): 1,392 to 1,837 s each on 32 vCPUs (AMD EPYC).", "basin hopping on the learned potentials PET-MAD-XS and PET-MAD-S (1.6), 2 runs (61 atoms): 465 to 552 s each on 16 vCPUs (AMD EPYC, Intel Xeon).", "r²SCAN+rVV10 relaxations of a coverage's candidates in our DFT code, with other functionals' single points (61 atoms): 1,278 s on 32 vCPUs (AMD EPYC).", "relaxations with a learned potential, and not DFT (61 atoms): 1 s on one shared H100."]}